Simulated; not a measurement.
{"formula": "TlTiVCl6", "space_group": "C2/c", "property": "Bader charges", "method": {"name": "r²SCAN+U+rVV10 (U = 1.4 eV on Ti and 1 eV on V), with Bader's analysis of the density", "program": "our DFT code", "known_error": "In our tests on over 100 crystals, our DFT code's and VASP's mean charges of an element differed by 0.01 e in the median, and by about 0.3 e at most, in perchlorates, where our DFT code's match a calculation with all the electrons."}, "notes": ["A Bader charge is not an oxidation state: in a salt it's usually smaller, and in an alloy it also counts how the atoms share the space.", "Our own script averages the atoms' charges, and gives any maximum of the density on a bond between two like atoms of a non-metal or metalloid to those atoms.", "The values leave out spin–orbit coupling.", "The remaining notes are on the crystal's structure and ground state.", "The crystal's structure is within 0.1 Å of space group P-31c.", "In our tests on five chlorides and bromides, the gap in r²SCAN with a U was up to 1.5 eV too narrow.", "r²SCAN+U+rVV10 can choose the wrong magnetic order, or give one to a crystal that really has none.", "With a U, an order of the d orbitals can distort a crystal far more than it really does."], "values": {"mean_charges_e": {"Tl": 0.8, "Ti": 1.93, "V": 1.46, "Cl": -0.7}, "mean_basin_volumes_Å3": {"Tl": 32.9, "Ti": 9.6, "V": 11.3, "Cl": 30.5}}, "structure": {"cell": {"a": 6.391, "b": 11.062, "c": 13.928, "beta": 90.04}, "sites": [["Tl", "4a", 0, 0, 0], ["Ti", "4e", 0, 0.3342, 0.25], ["V", "4e", 0, 0.6686, 0.25], ["Cl", "8f", 0.1322, 0.4985, 0.35], ["Cl", "8f", 0.1786, 0.1865, 0.3497], ["Cl", "8f", 0.188, 0.1831, 0.8517]], "relaxed_in": "r²SCAN+U+rVV10 (U = 1.4 eV on Ti and 1 eV on V)", "starting_structure": "a calculated one from the Alexandria database"}, "ground_state": {"method": "r²SCAN+U+rVV10", "program": "our DFT code", "energy_above_hull_meV_per_atom": 28, "magnetic_order": "antiferromagnetic"}, "notes_on_the_results": {"notes": ["The basins leave out 4% of the cell, where the density is under 0.001 electrons per bohr³.", "The remaining notes are on the crystal's structure and ground state.", "The crystal's relaxation began in space group P-31c with 18 atoms in the primitive cell, and didn't keep that symmetry."]}, "run_times": {"this_property": ["Our DFT code, r²SCAN+U+rVV10 single point with Bader charges (36 atoms, 48 k-points, spin-polarised): 82 s on 16 vCPUs (Intel Xeon)."]}}